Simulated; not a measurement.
{"fragment": "NH2", "formula": "H2N", "covered_by": "acac*, 3 in the cell, or 1.9 a nm²", "abbreviations": {"acac": "acetylacetonate, C5H7O2"}, "face": "Ru(0001)", "about": "Part of a network of reactions for the thermal atomic layer deposition of Ru on itself. The slab was cut from the crystal at rev-vdW-DF2's lattice (a = 2.711, c = 4.276 Å), and is 6.4 Å thick, with its lowest 50% of atoms held. In rev-vdW-DF2's tests of this slab with Cl, CO and an adatom, a finer k-mesh than the energies' moved an energy of adsorption by up to 0.01 eV (0.5%), a wider cell (where the site was the same) by 0.01 eV (0.6%), and more held layers by 0.07 eV (3.3%), where the percentages are of those energies' mean size.", "method": "Plane-wave PAW DFT in our DFT code. rev-vdW-DF2 made the structures and vibrations, from starts that learned potentials proposed, and r²SCAN+rVV10, optB88-vdW and RPBE are single points on those structures. optB88-vdW is close kin to rev-vdW-DF2, so their agreement shows little. RPBE has no dispersion, so it binds large fragments too weakly, to the slab and to each other. A star marks what is adsorbed. Energies are electronic, with no zero-point energy unless they say so. PET-MAD ran with D3 dispersion. The slab is Ru100, with its lowest 50 atoms held, in a cell of 1.59 nm² by 22.5 Å, with a dipole correction. Its k-mesh is 2×2 shifted for structures and 3×3 shifted for energies, which are extrapolated from a Gaussian smearing of 0.2 eV. Each energy had a search for lower electronic states. rev-vdW-DF2's also tested for a magnet, and the other methods have spin only where it found one. In a bond or a structure the slab's atoms are marked (s) and the layer's (l), and z is from the slab's highest atom under the layer alone. Atoms count as bonded within 1.22 times the sum of their covalent radii plus 0.1 Å, and hollows of different stacking aren't told apart. Wavenumbers are with the slab held still, so by the reduced mass the stretch of a bond to one of its atoms is too low, by up to about half where that atom is much the lighter. The layer is held still too, so the stretch of a heavy atom's bond to one of its light atoms can be several times too low. The layer's copies are spectators, and whatever the equation names is added to them. Every structure has that same count, which stay whole on the slab but are arranged anew, and its energy is taken against the layer alone, as its own search arranged it, which needn't be the lowest way. What is added can squeeze the spectators into the rest of a small cell, which can cost more than on a wide face at this coverage. Only a metal atom that is added, bare or in a complex, may bond to spectators, and not if one of its ligands is their like. Any other bond to one counts as another species, and so as another step. Whether such a layer would form, or last at a process's temperature, isn't tested here.", "the_layer_alone_in_rev-vdW-DF2": {"copies_by_their_bonds": {"C to 1 Ru (×2); C to 2 Ru; O to 2 Ru (×2)": 3}}, "known_errors": ["Against 9 binding energies of H, O and small molecules on Ru, Rh and Ir, derived from measurements, the mean absolute error was 0.33 eV (29% of the mean size) in rev-vdW-DF2, 0.49 (43%) in r²SCAN+rVV10, 0.33 (29%) in optB88-vdW and 0.29 (25%) in RPBE. In rev-vdW-DF2, all of them were too strong. RPBE's error is mostly that of NH₃ and two alkanes, which it binds too weakly or not at all. In rev-vdW-DF2, 7 differences between them of over 0.2 eV (0.61 on average) were 25% off, and 100% had the right sign. So rev-vdW-DF2 missed our pass mark (0.2 eV and 25%, with differences under 50% off and 85% right in sign). Trends between faces are barely tested. No measured case had a halogen, a precursor or a large ligand, or was on Mo or a compound.", "That check is of clean faces. Among spectators only two values were checked, water's binding among O on Ru and CO's barrier to burning among O on Rh (with 0.44 of a layer, against the measured 0.5), and the mean absolute error was 0.18 eV (20% of the mean size) in rev-vdW-DF2, 0.33 (37%) in r²SCAN+rVV10, 0.18 (21%) in optB88-vdW and 0.27 (30%) in RPBE. These are too few for a pass.", "A lower arrangement may exist. A fragment that is no step's reactant has seldom had such a start.", "Of 161 random states and tops on covered faces, a search twice as long from another seed found one lower by over 0.1 eV for 29 (18%), by 1.12 eV at most, and only a higher one for 25. It found one for 1 of the 2 that had none.", "In 14 random cases with no spin in the narrower cells, VASP's r²SCAN+rVV10 gave the saddles' heights over their two ends within 0.008 eV of this program's on average (1.0% of their mean size), and 0.04 eV at worst."], "search": "The learned potential PET-MAD relaxed 56 starts, and then 32 changes to the lowest. Some were set aside, as a spectator broke up (1 start). Another learned potential relaxed the lowest again. DFT relaxed 3 of the proposed structures.", "reaction": "NH3(g) → NH2* + 0.5 H2(g)", "its_energy_eV": {"covered": {"rev-vdW-DF2": -0.73, "r²SCAN+rVV10": -0.78, "optB88-vdW": -0.75, "RPBE": 0.15, "range": "0.93 eV, 154% of their mean size (0.05 eV without RPBE)", "signs": "differ, but only by RPBE's"}, "clean": {"rev-vdW-DF2": -0.75, "r²SCAN+rVV10": -0.81, "optB88-vdW": -0.73, "RPBE": -0.18}}, "rise_from_the_clean_face_eV": {"rev-vdW-DF2": 0.02, "r²SCAN+rVV10": 0.03, "optB88-vdW": -0.01, "RPBE": 0.33, "range": "0.34 eV, of values near zero (0.04 eV without RPBE)", "signs": "too near zero to tell"}, "in_rev-vdW-DF2": {"bonded": "N to 2 Ru", "bonded_on_the_clean_face": "N to 2 Ru", "bonds_to_the_slab_Å": {"N1–Ru(s)": [2.11, 2.12]}, "own_bonds_Å": {"N1–H2": 1.03, "N1–H3": 1.02}, "bader_charge_e": -0.3, "bader_charges_e": {"N1": -1.06, "H2": 0.39, "H3": 0.36}, "work_function_eV": {"the_layer_alone": 4.09, "with_it": 4.02}, "wavenumbers_cm-1": "233 296 479 680 714 724 1499 3306 3414", "to_the_nearest_spectators_Å": ["H2–O(l) 2.36", "H3–O(l) 2.63", "N1–H(l) 3.35"], "structure_Å": "N1 0.00 0.00 1.58; H2 -0.01 0.85 2.17; H3 -0.06 -0.83 2.18; Ru(s) -1.31 0.09 -0.07; Ru(s) 1.33 0.07 -0.07; O(l) -1.39 2.68 1.62; O(l) -0.47 -3.37 1.63; H(l) 2.96 0.46 3.08"}, "notes": ["Some of the clean face's values are from a cell of another width."], "run_times": ["a search for a fragment's layers with the learned potential PET-MAD (226 atoms): 8,138 s on 16 vCPUs (AMD EPYC).", "anneals by molecular dynamics, and relaxations with a learned potential, and not DFT (142 atoms): 126 s on one shared H100.", "relaxations with a learned potential, and not DFT, 2 runs (142 to 145 atoms): 2 to 3 s each on one shared H100.", "rev-vdW-DF2 relaxation of a slab in our DFT code, 8 runs (142 to 145 atoms): 187 to 890 s each on 16 vCPUs (AMD EPYC, Intel Xeon).", "rev-vdW-DF2 single point on a slab in our DFT code, with a search for lower electronic states, 4 runs (142 to 145 atoms): 207 to 1,383 s each on 16 vCPUs (AMD EPYC, Intel Xeon).", "a search for a fragment's poses with the learned potential PET-MAD (103 atoms): 117 s on 16 vCPUs (Intel Xeon).", "a search for a fragment's poses among spectators with the learned potential PET-MAD (145 atoms): 536 s on 16 vCPUs (Intel Xeon).", "r²SCAN+rVV10 single point on a slab in our DFT code, with a search for lower electronic states, 2 runs (142 to 145 atoms): 412 to 459 s each on 16 vCPUs (AMD EPYC).", "optB88-vdW single point on a slab in our DFT code, with a search for lower electronic states, 2 runs (142 to 145 atoms): 137 to 148 s each on 16 vCPUs (AMD EPYC).", "RPBE single point on a slab in our DFT code, with a search for lower electronic states, 2 runs (142 to 145 atoms): 82 to 144 s each on 16 vCPUs (AMD EPYC, Intel Xeon).", "rev-vdW-DF2 force constants of an adsorbate by finite differences in our DFT code (145 atoms): 583 s on 16 vCPUs (AMD EPYC)."]}